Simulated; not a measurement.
{"formula": "Be2SnGeP4", "space_group": "I-4", "property": "surface energy and band edges", "of": {"face": "(1 0 1)", "terminations": ["Be, with P at 0.44 Å beneath it as cut", "P, with Be at 0.50 Å beneath it as cut"]}, "method": {"name": "r²SCAN on a slab, with HSE06 for the band edges that are marked so", "program": "dft", "known_error": "In our tests on ten faces, ionisation energies were on average 0.4 eV off in HSE06 and 0.8 in r²SCAN, and up to 1.1 and 1.7 too low (MgO), and seven faces' affinities 0.3 and 0.4 eV off on average, and up to 0.9 and 1.2; the surface energy is untested."}, "notes": ["The band edges given are the crystal's own.", "The surface stress is rough: in our test on one face of a metal, it went from 0.8 to 1.9 N/m with the mesh and the thickness.", "The cut breaks 9.5 Be–P (2.18 to 2.20 Å) and 3.2 Sn–P (2.49 Å) bonds per nm², for the two new faces together.", "The slab's two sides differ, so its energy and stress are their means, and any pair of numbers is in the order of the terminations.", "The slab is bare and stoichiometric. A learned potential (PET-OMat) chose its cut and starting positions, from which r²SCAN relaxed it, with its middle held. A reconstruction may have been missed.", "The values leave out spin–orbit coupling.", "The remaining notes are on the crystal's structure and ground state.", "The gap in r²SCAN is typically 20 to 30% too narrow, by our tests."], "caution": "Some of these results are doubtful; see the notes after them.", "values": {"mean_surface_energy_J_per_m2": 1.31, "ionisation_energy_eV": [5.26, 5.44], "electron_affinity_eV": [4.09, 4.27], "ionisation_energy_hse06_eV": [5.54, 5.48], "electron_affinity_hse06_eV": [3.91, 3.86], "work_function_eV": [5.2, 5.38], "mean_tensile_surface_stress_averaged_over_directions_N_per_m": 1.1, "outer_atoms_move_out_from_slab_middle_A": [{"Be": -0.83}, {"P": 0.0}]}, "structure": {"cell": {"a": 5.298, "c": 10.646}, "sites": [["Be", "2a", 0, 0, 0], ["Be", "2c", 0, 0.5, 0.25], ["Sn", "2b", 0, 0, 0.5], ["Ge", "2d", 0, 0.5, 0.75], ["P", "8g", 0.2121, 0.235, 0.1302]], "relaxed_in": "r²SCAN", "starting_structure": "a calculated one from the Open Quantum Materials Database", "slab": {"atoms": 40, "thickness_A": 23.7, "surface_cell": {"a": 5.3, "b": 6.51, "gamma": 114.0}}}, "ground_state": {"method": "r²SCAN", "program": "dft", "energy_above_hull_meV_per_atom": 15, "magnetic_order": "none"}, "notes_on_the_results": {"notes": ["The slab has no gap, because its faces have states of their own or charge passes between them. Moments or a larger reconstruction could open a gap and lower the energy.", "HSE06 was run on a mesh that is coarse for a slab with no gap, so its band edges are less sure.", "Another cut of this face gives 1.2 J/m², as the mean of its two sides.", "Another cut of this face gives 1.17 J/m², as the mean of its two sides."]}, "run_times": {"this_property": ["The learned potential PET-OMat, first guess at the structure, which DFT may not use (8 atoms): 9 s on 4 vCPUs (Intel Xeon).", "The learned potential PET-OMat, screening and relaxations of candidate slabs, 3 runs (at most 128 atoms): from 60 s (1 face) to 4.5 min (14 faces) on 16 vCPUs, summing to 6.8 min.", "r²SCAN single point, 35 runs: from 11 s (16 atoms, 72 k-points) to 4.8 min (80 atoms, 54 k-points, cell with vacuum) on 16 vCPUs, summing to 39 min.", "r²SCAN single point, 8 runs: from 10 s (8 atoms, 112 k-points) to 2.0 min (48 atoms, 18 k-points, cell with vacuum) on 4 vCPUs, summing to 4.9 min.", "r²SCAN relaxation in a fixed cell (24 atoms, 9 k-points, cell with vacuum, 5 steps): 38 s on 4 vCPUs (Intel Xeon 6975P-C).", "r²SCAN relaxation in a fixed cell, 12 runs (cell with vacuum): from 21 s (24 atoms, 12 k-points, 6 steps) to 3.0 min (80 atoms, 24 k-points, 6 steps) on 16 vCPUs (AMD EPYC), summing to 15 min.", "r²SCAN relaxation in a fixed cell (48 atoms, 8 k-points, cell with vacuum, 10 steps): 6 s on one H100 GPU.", "r²SCAN single point with band energies, 4 runs (cell with vacuum): from 82 s (40 atoms, 25 k-points, bands at 20 k-points) to 3.6 min (64 atoms, 18 k-points, bands at 22 k-points) on 16 vCPUs (AMD EPYC), summing to 9.0 min.", "r²SCAN single point with band energies, 2 runs (8 atoms, bands at 1 k-point): 8 s (5×5×5 k-mesh) and 8 s (4×4×4 k-mesh) on 4 vCPUs (AMD EPYC).", "HSE06 single point with band energies, 2 runs (8 atoms, 5×5×5 k-mesh): 11 s (bands at 1 k-point) and 20 s (bands at 3 k-points) on 16 vCPUs (AMD EPYC).", "HSE06 single point, 6 runs (cell with vacuum): from 3.3 min (24 atoms, 9 k-points) to 34 min (48 atoms, 12 k-points) on 16 vCPUs (AMD EPYC), summing to 82 min.", "Together these used 41 vCPU-hours and 6 s of an H100.", "These runs were for 7 cuts of its faces together."]}}